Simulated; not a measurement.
{"formula": "Gd2V2O7", "space_group": "P-1", "property": "magnetic ordering temperature, exchange couplings and magnons", "method": {"name": "r²SCAN+U (U = 1 eV on V) fit to collinear orders' energies, with a classical Monte Carlo", "program": "The DFT code and UppASD 6.0.2", "known_error": "On oxides and fluorides with a U it was mostly too low, and came within a quarter of the measured ordering temperature for 7 of 9 in our first test but only 1 of 11 in a second, where it gave 0.1 to 2 times the measured one, and it was far too high for a ferromagnetic iodide."}, "notes": ["These values belong to the calculated collinear order, which may well not be the real one, and another order would have others.", "The couplings are from the energies of collinear orders, with the relaxed crystal held. 39 runs were made, in cells of up to 44 atoms. The k-meshes have 18 to 36 points.", "The model leaves out anisotropy, which can hold a collinear order against a small gain.", "The Curie–Weiss temperature is much rougher than an ordering temperature, and can have the wrong sign where couplings compete.", "A coupling's neighbours are the number of such pairs that an atom of its first site has, on average.", "With a U the couplings and magnons may still be too strong. Classical spins order too low, which can hide that in the temperature.", "An element's sites are numbered as they come in the structure.", "The remaining notes are on the crystal's structure and ground state.", "In our tests on oxides, the gap in r²SCAN with a U missed measured ones by 0.5 eV on average, and was about as often too wide as too narrow.", "r²SCAN+U can choose the wrong magnetic order, or give one to a crystal that really has none."], "caution": "Some of these results are doubtful; see the notes after them.", "structure": {"cell": {"a": 6.733, "b": 6.869, "c": 6.933, "alpha": 87.02, "beta": 63.43, "gamma": 85.34}, "sites": [["Gd", "2i", 0.2224, 0.4093, 0.2227], ["Gd", "2i", 0.2437, 0.8452, 0.828], ["V", "2i", 0.2242, 0.9274, 0.3469], ["V", "2i", 0.3111, 0.3368, 0.7076], ["O", "2i", 0.0195, 0.8854, 0.6382], ["O", "2i", 0.1408, 0.1819, 0.9313], ["O", "2i", 0.1528, 0.4633, 0.5912], ["O", "2i", 0.2327, 0.7594, 0.1743], ["O", "2i", 0.3791, 0.5154, 0.8524], ["O", "2i", 0.403, 0.1312, 0.236], ["O", "2i", 0.4451, 0.8099, 0.445]], "relaxed_in": "r²SCAN+U (U = 1 eV on V)", "starting_structure": "a calculated one from the Alexandria database"}, "values": {"curie_temperature_K": null, "mean_field_temperature_K": null, "curie_weiss_temperature_K": -0.58, "model_keeps_the_order": false, "magnon_bandwidth_meV": null, "mean_spins_with_what_they_induce_μB": {"Gd1": 7.0, "Gd2": 7.0, "V1": 1.0, "V2": 1.0}, "chief_couplings": [{"pair": "V1–V1", "distance_Å": 2.94, "neighbours": 1, "spins": "parallel", "J_meV": 8.6}, {"pair": "V1–V2", "distance_Å": 3.36, "neighbours": 1, "spins": "parallel", "J_meV": 9.2}, {"pair": "Gd1–V1", "distance_Å": 3.38, "neighbours": 1, "spins": "parallel", "J_meV": 0.44}, {"pair": "Gd1–V1", "distance_Å": 3.71, "neighbours": 1, "spins": "parallel", "J_meV": 1.0}, {"pair": "Gd1–V2", "distance_Å": 3.4, "neighbours": 1, "spins": "parallel", "J_meV": 0.46}, {"pair": "Gd1–V2", "distance_Å": 3.7, "neighbours": 1, "spins": "parallel", "J_meV": 0.9}, {"pair": "Gd1–V2", "distance_Å": 3.93, "neighbours": 1, "spins": "parallel", "J_meV": 0.6}, {"pair": "Gd2–V1", "distance_Å": 3.41, "neighbours": 1, "spins": "half opposed", "J_meV": 1.1}, {"pair": "Gd2–V1", "distance_Å": 3.61, "neighbours": 1, "spins": "half opposed", "J_meV": 0.27}, {"pair": "Gd2–V1", "distance_Å": 3.68, "neighbours": 1, "spins": "half opposed", "J_meV": 1.0}, {"pair": "Gd2–V2", "distance_Å": 3.45, "neighbours": 1, "spins": "half opposed", "J_meV": -0.45}, {"pair": "Gd2–V2", "distance_Å": 3.58, "neighbours": 1, "spins": "half opposed", "J_meV": -0.47}, {"pair": "Gd2–V2", "distance_Å": 3.78, "neighbours": 1, "spins": "half opposed", "J_meV": 0.39}, {"pair": "Gd2–V2", "distance_Å": 3.93, "neighbours": 1, "spins": "half opposed", "J_meV": -1.2}, {"pair": "Gd2–Gd2", "distance_Å": 3.66, "neighbours": 1, "spins": "opposed", "J_meV": -1.0}, {"pair": "Gd1–Gd2", "distance_Å": 3.74, "neighbours": 1, "spins": "half opposed", "J_meV": -0.48}]}, "ground_state": {"method": "r²SCAN+U", "program": "dft", "energy_above_hull_meV_per_atom": 80, "magnetic_order": "ferrimagnetic", "kind_of_order_is_decided_in_this_method": false}, "notes_on_the_results": {"notes": ["They are fitted to E = −Σ J e·e over pairs of unit vectors, so a positive J favours parallel spins. There are 24 couplings, out to 4.8 Å, which take in those of longer bonds. Of the couplings, 8 are too small to tell from none, and taken as none. The fit has no separate term for 5 bonds within that reach. The fit misses the energies by 0.17 meV per spin, where those energies span 8.4 meV per spin. So large a misfit could hide weak couplings that matter, so the results are rough.", "All of one atom's couplings add up to: Gd1 +3.39, Gd2 +1.03, V1 +19.2, V2 +11.2 meV. In such a sum each counts as positive where it favours this order. In the model, parallel spins lie 0.23 meV per spin above this order, with the structure held.", "Cooled in UppASD, the model ends in another collinear order, 0.77 meV per spin below this order. That gain is 15.1% of the cooled state's energy. In that state the Gd2–V1 pairs at 3.41 Å that are opposed in this order have a mean cosine of +1.00, and the Gd2–V2 pairs at 3.93 Å that are parallel in this order have a mean cosine of −1.00.", "In a classical Monte Carlo (UppASD) the cooled state orders at 15 K, against 58 K in mean field. Since that state isn't the collinear order that was calculated, neither of its temperatures is given as a value. In a ferrimagnet the Curie–Weiss temperature describes only the susceptibility far above the transition, and says little about the transition itself.", "With the same couplings, quantum spins that all had one S would have mean-field and Curie–Weiss temperatures (S + 1)/S times as large as these classical ones. But the model's moments differ in size, and if the real spins do too, no such factor holds.", "The remaining notes are on the crystal's structure and ground state.", "Another structure of this formula, one from the Materials Project in space group Fd-3m, lies 18 meV per atom below the crystal.", "The magnetic order is undecided, since the lowest states are too close to rank with confidence.", "The gap depends on the order: in r²SCAN+U and on the same k-points, another state, with opposed spins and no net moment, has a gap that is 0.12 eV wider."]}, "run_times": {"this_property": ["r²SCAN+U single point, 39 runs (spin-polarised): from 10 s (22 atoms, 36 k-points) to 51 s (44 atoms, 18 k-points) on 16 vCPUs, summing to 13 min.", "UppASD, classical Heisenberg Monte Carlo temperature scan with the model's ground state (8 spins and 30 couplings per cell, supercells of some thousands of spins): 25 s on 16 vCPUs (Intel Xeon).", "Together these used 3.6 vCPU-hours."]}}